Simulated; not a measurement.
{"formula": "Sc3RuC4", "space_group": "C2/m", "property": "relaxed structure and formation energy", "method": {"name": "r²SCAN", "program": "dft", "known_error": "On alloys and other crystals with few anions or none in our tests, it missed measured formation enthalpies by 0.05 eV per atom and volumes by 1.5% on average. Its competing phases and elements may have used any of our builds. Put on one zero, their energies agreed within 0.13 meV per atom in nine of ten, but about one magnetic run in fifty ended in another state."}, "notes": ["A learned potential took the relaxation's first steps, and DFT finished it. No distortion of lower symmetry was looked for, except any that an order of spins or orbitals brings, so the crystal may be unstable against one.", "The hull is built from a list of measured and predicted phases of these elements, in the same method. Most of those were relaxed by a learned potential and then loosely by DFT, which in a few left the potential's cell as it was.", "In our tests the cohesive energies of 22 transition metals missed by 0.4 eV per atom on average, and a compound carries its elements' errors in proportion.", "The states at the Fermi level are averaged over about 0.1 eV.", "A label such as Sc1 counts that element's sites, in the structure's order.", "The formation energy is relative to hcp Sc (ferromagnetic in r²SCAN, unlike the real metal; the moments lower that metal by about 40 meV per Sc atom), hcp Ru and graphite."], "structure": {"cell": {"a": 12.803, "b": 4.471, "c": 6.678, "beta": 105.13}, "sites": [["Sc", "2a", 0, 0, 0], ["Sc", "2c", 0, 0, 0.5], ["Sc", "4i", 0.3094, 0, 0.4044], ["Sc", "4i", 0.3113, 0, 0.9061], ["Ru", "4i", 0.4997, 0, 0.2641], ["C", "8j", 0.1285, 0.1596, 0.315], ["C", "8j", 0.1294, 0.1592, 0.8138]], "relaxed_in": "r²SCAN", "before_relaxation": {"source": "a measured one from the Crystallography Open Database", "space_group": "C2/m", "cell": {"a": 12.814, "b": 4.486, "c": 6.627, "beta": 104.99}, "sites": [["Sc", "2a", 0, 0, 0], ["Sc", "2c", 0, 0, 0.5], ["Sc", "4i", 0.3091, 0, 0.4083], ["Sc", "4i", 0.3108, 0, 0.9095], ["Ru", "4i", 0.4997, 0, 0.2618], ["C", "8j", 0.1287, 0.16, 0.315], ["C", "8j", 0.1298, 0.1587, 0.815]]}}, "values": {"formation_energy_eV_per_atom": -0.589, "energy_above_hull_meV_per_atom": 0, "cohesive_energy_eV_per_atom": 6.69, "band_gap_eV": 0.0, "states_at_fermi_level_per_eV_per_atom": 0.24, "unenhanced_sommerfeld_coefficient_mJ_per_K2_per_mol_of_atoms": 0.56, "density_g_per_cm3": 5.11, "volume_Å3_per_atom": 11.53, "magnetic_order": "none", "dimensions_of_bonding": 3, "is_polar": false, "nearest_neighbours_Å": {"C–C": 1.42, "Ru–C": 2.2, "Sc–C": 2.35}, "neighbours": {"Sc1 and Sc2": "8 C at 2.41 to 2.42 Å, 4 Ru at 2.73 to 2.85 Å and 6 Sc at 3.23 to 3.34 Å", "Sc3 and Sc4": "6 C at 2.35 to 2.38 Å, 2 Ru at 2.83 to 2.93 Å and 8 Sc at 3.15 to 3.34 Å", "Ru": "4 C (2 at 2.20 and 2 at 2.21 Å), 8 Sc at 2.73 to 2.93 Å and 1 Ru at 3.15 Å", "C1 and C2": "1 C at 1.42 to 1.43 Å, 1 Ru at 2.20 to 2.21 Å and 5 Sc at 2.35 to 2.42 Å"}, "lowest_mixture_of_other_formulas": [{"formula": "Sc3C4", "space_group": "P4/mnc", "share_of_atoms": 0.778, "formation_energy_eV_per_atom": -0.554, "structure_is_from": "the Materials Project"}, {"formula": "ScRu3C", "space_group": "Pm-3m", "share_of_atoms": 0.208, "formation_energy_eV_per_atom": -0.305, "structure_is_from": "the Materials Project"}, {"formula": "C", "share_of_atoms": 0.014}], "energy_above_that_mixture_meV_per_atom": -95}, "measured": ["Measured at an unlisted temperature: a = 12.814 Å, b = 4.486 Å, c = 6.627 Å and β = 104.99° (Vogt et al., Inorganic Chemistry, 2009; COD 4302613). The relaxed volume is 0.3% larger. In the measured cell, the relaxed fractional coordinates put every atom within 0.03 Å of its measured place.", "Measured: volume 11.50 Å³/atom (293 K, diffraction)."], "notes_on_the_results": {"notes": ["Through their 8 C, Sc1 and Sc2 each share faces with 2 Sc, edges with 8 Sc and 4 Ru, and corners with 8 Sc. Through their 6 C, Sc3 and Sc4 each share edges with 10 Sc and 2 Ru, and corners with 4 Sc (Sc–C–Sc 151 to 152°) and 2 Ru. Through its 4 C, Ru shares edges with 8 Sc, and corners with 4 Sc.", "Another structure of this formula, a measured one (COD 4302610) in space group Immm, lies 2 meV per atom above the crystal, which counts as a tie, and has nearly the same volume.", "The relaxed crystal is itself among the listed phases, one from the Materials Project, and the Materials Project or the COD lists a sample in its space group.", "No lower state came from starting with parallel or opposed spins.", "Its electrons could fill whole bands, but these overlap the next by at least 0.88 eV."]}, "run_times": {"relaxation_and_ground_state": ["The learned potential PET-MAD, first guess at the structure, which DFT may not use (16 atoms): 16 s on 4 vCPUs (AMD EPYC).", "r²SCAN single point, 2 runs (16 atoms): 13 s (192 k-points, light settings) and 20 s (50 k-points, spin-polarised) on 4 vCPUs (AMD EPYC).", "r²SCAN single point, 12 runs: from 8 s (16 atoms, 216 k-points, light settings) to 42 s (32 atoms, 120 k-points, spin-polarised, light settings) on 16 vCPUs (AMD EPYC), summing to 4.0 min.", "r²SCAN relaxation (16 atoms, 225 k-points, 7 steps): 17 s on 16 vCPUs (AMD EPYC).", "r²SCAN single point with band energies (16 atoms, 240 k-points, bands at 356 k-points): 20 s on 16 vCPUs (AMD EPYC).", "Together these used 76 vCPU-minutes."]}}